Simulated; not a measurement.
{"formula": "CoPd9Cu2", "space_group": "P4/mmm", "property": "Bader charges", "method": {"name": "r²SCAN, with Bader's analysis of the density", "program": "our DFT code", "known_error": "In our tests on over 100 crystals, our DFT code's and VASP's mean charges of an element differed by 0.01 e in the median, and by about 0.3 e at most, in perchlorates, where our DFT code's match a calculation with all the electrons."}, "notes": ["Sites are numbered by element in the order of the structure's list, and are given only where an element's atoms differ by 0.05 e or more.", "A Bader charge is not an oxidation state: in a salt it's usually smaller, and in an alloy it also counts how the atoms share the space.", "Our own script averages the atoms' charges, and gives any maximum of the density on a bond between two like atoms of a non-metal or metalloid to those atoms.", "Electrons between the atoms, as in an electride, count as an atom's unless the density has a maximum there.", "The remaining notes are on the crystal's structure and ground state.", "r²SCAN puts the magnetic metals Cr, Fe and Co too low in energy beside many of their compounds, so one that has been made can seem unstable, most of all where that element is among its competing phases.", "r²SCAN can give a metal moments that are too large, or that the real one lacks, and can choose the wrong order."], "caution": "The crystal's structure or ground state is in some doubt; see the notes after the results.", "structure": {"cell": {"a": 3.843, "c": 11.534}, "sites": [["Co", "1a", 0, 0, 0], ["Pd", "1c", 0.5, 0.5, 0], ["Pd", "2e", 0, 0.5, 0.5], ["Pd", "2h", 0.5, 0.5, 0.3332], ["Pd", "4i", 0, 0.5, 0.1664], ["Cu", "2g", 0, 0, 0.3345]], "relaxed_in": "r²SCAN", "starting_structure": "a calculated one from the Alexandria database"}, "values": {"mean_charges_e": {"Co": 0.63, "Pd": -0.14, "Cu": 0.31}, "charges_of_unlike_sites_e": {"Pd1": -0.17, "Pd2": -0.11, "Pd3": -0.11, "Pd4": -0.16}, "mean_basin_volumes_Å3": {"Co": 10.9, "Pd": 15.2, "Cu": 11.2}}, "ground_state": {"method": "r²SCAN", "program": "our DFT code", "energy_above_hull_meV_per_atom": 17, "magnetic_order": "ferromagnetic", "kind_of_order_is_decided_in_this_method": false}, "notes_on_the_results": {"notes": ["The remaining notes are on the crystal's structure and ground state.", "The magnetic order is undecided, since the lowest states are too close to rank with confidence."]}, "run_times": {"this_property": ["Our DFT code, r²SCAN single point with Bader charges (12 atoms, 1,024 k-points, spin-polarised): 55 s on 16 vCPUs (AMD EPYC)."]}}